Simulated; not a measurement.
{"formula": "BaMoCl6", "space_group": "R-3", "property": "band gap", "method": {"name": "HSE06, without phonons or spin–orbit coupling", "program": "dft", "known_error": "In our one test on a magnet of a 4d or 5d metal HSE06's gap was about 2 eV wider than the measured one, and in 44 magnetic insulators of 3d metals it missed by 0.7 eV on average."}, "notes": ["The least direct gap is taken within one spin.", "An atomic sphere holds only a third to three quarters of a 4d or 5d ion's spin.", "Coordinates of k are in the reciprocal axes of the conventional cell.", "The remaining notes are on the crystal's structure and ground state.", "r²SCAN+U+rVV10 can choose the wrong magnetic order, or give one to a crystal that really has none."], "caution": "The crystal's structure or ground state is in some doubt; see the notes after the results.", "values": {"band_gap_eV": 1.26, "gap_type": "indirect", "valence_top_at": "zone-boundary point k = (0.5, 0, 0.5)", "conduction_bottom_at": "Γ", "least_direct_gap_eV": 1.61, "least_direct_gap_at": "zone-boundary point k = (0.5, 0, 0.5)", "sizes_of_the_largest_moments_within_atomic_spheres_μB": {"Mo": 1.4}}, "structure": {"cell": {"a": 6.554, "c": 18.156}, "sites": [["Ba", "3a", 0, 0, 0], ["Mo", "3b", 0, 0, 0.5], ["Cl", "18f", 0.0067, 0.4055, 0.091]], "relaxed_in": "r²SCAN+U+rVV10 (U = 2.7 eV on Mo)", "starting_structure": "a calculated one from the Alexandria database"}, "ground_state": {"method": "r²SCAN+U+rVV10", "program": "dft", "energy_above_hull_meV_per_atom": 48, "band_gap_eV": 0.93, "magnetic_order": "ferromagnetic"}, "notes_on_the_results": {"notes": ["Both edges belong to the majority spin.", "The remaining notes are on the crystal's structure and ground state.", "The gap in r²SCAN+U+rVV10 may be too narrow, but a U on Mo or W can also open a gap in a crystal that is really a metal."]}, "run_times": {"this_property": ["HSE06 single point with band energies, 2 runs (8 atoms, 50 k-points, bands at 2 k-points, spin-polarised): 22 to 26 s each on 16 vCPUs (Intel Xeon).", "PBEsol+U single point, 2 runs (8 atoms, 16 k-points, spin-polarised): 5 to 6 s each on 4 vCPUs (Intel Xeon).", "PBEsol+U search for the lowest filling of the orbitals (8 atoms, 16 k-points, spin-polarised, light settings): 32 s on 4 vCPUs (Intel Xeon).", "Together these used 16 vCPU-minutes."]}}